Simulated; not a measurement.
{"formula": "Cs2KPaF8", "space_group": "I-4m2", "property": "spin–orbit splittings at the band edges", "method": {"name": "r²SCAN with spin–orbit coupling", "program": "dft", "known_error": "In our tests on 11 semiconductors with no atom heavier than tellurium, r²SCAN's split-off energies were typically 5% under the measured ones (in Carrier and Wei, arXiv:cond-mat/0403409), while its gaps are usually too narrow, and its spin splittings have had only one test against measurement (Sakano et al., arXiv:1205.3005)."}, "notes": ["The bands, and so the gap, were made self-consistent with spin–orbit coupling, with no atom moved.", "Coordinates of k are in the reciprocal axes of the conventional cell.", "The remaining notes are on the crystal's structure and ground state.", "Few compounds of Pa have been made, so a missing competing phase is likelier than usual.", "Where empty 5f levels set the gap, that in r²SCAN can be far narrower than a hybrid functional's, and we haven't tested it against measurement.", "With spin–orbit coupling a gap in r²SCAN is usually too narrow, so it needn't be nearer the real one than the gap without."], "values": {"r²SCAN_gap_without_the_coupling_eV": 5.06, "r²SCAN_gap_with_the_coupling_eV": 4.83, "valence_top_at": "zone-boundary point k = (0.5, 0.5, 0)", "conduction_bottom_at": "zone-boundary point k = (0.5, 0, 0.5)", "valence_spin_splitting_meV": 0, "valence_spin_splitting_coefficient_α_eV_Å": "under 0.05", "conduction_spin_splitting_meV": 0, "conduction_spin_splitting_coefficient_α_eV_Å": "under 0.05"}, "structure": {"cell": {"a": 6.439, "c": 12.001}, "sites": [["Cs", "2a", 0, 0, 0], ["Cs", "2c", 0, 0.5, 0.25], ["K", "2b", 0, 0, 0.5], ["Pa", "2d", 0, 0.5, 0.75], ["F", "16j", 0.194, 0.2965, 0.6432]], "relaxed_in": "r²SCAN", "starting_structure": "a calculated one from the Alexandria database"}, "ground_state": {"method": "r²SCAN", "program": "dft", "energy_above_hull_meV_per_atom": 20, "magnetic_order": "none"}, "notes_on_the_results": {"notes": ["Without the coupling, neither edge is a threefold level that lies clear of the other bands, so no split-off energy is given.", "Spins at the valence edge: the band's two branches lie within 1 meV of each other. Near the zone-boundary point k = (0.5, 0.5, 0) they have no splitting that is linear in k, or one with a coefficient under 0.05 eV Å. The fit gives about 0.021, which is too small to be resolved here.", "Spins at the conduction edge: the band's two branches lie within 1 meV of each other. Near the zone-boundary point k = (0.5, 0, 0.5) they have no splitting that is linear in k, or one with a coefficient under 0.05 eV Å. The fit gives about 0.007, which is too small to be resolved here."]}, "run_times": {"this_property": ["r²SCAN+SOC single point with band energies (12 atoms, 36 k-points, with a search for the band edges over many further k-points): 22 s on 16 vCPUs (Intel Xeon)."]}}